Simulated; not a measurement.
{"formula": "TlPuCl5", "space_group": "C2/c", "property": "effective masses", "method": {"name": "r²SCAN+rVV10 without spin–orbit coupling or phonons, as the bare bands' conductivity masses, averaged over each edge's carriers at 300 K", "program": "The DFT code and BoltzTraP2 26.3.1"}, "notes": ["A carrier's mass is the harmonic mean over directions.", "The distance to the next band is the least at one k-point, among the states within 0.1 eV of the edge.", "A density-of-states mass is that of one band with both spins which would hold as many carriers.", "The moments are held in their order, which a real crystal may have lost at 300 K. Another order, even of nearly the same energy, can halve or double a heavy mass.", "Values are capped at 50 mₑ. A heavier mass is only rough, and the interpolation's noise can make it far too light.", "In reality an actinide's 5f bands are much changed by spin–orbit coupling and by correlation, which are left out, so the figures for any edge that is made of them are only a rough guide.", "Coordinates of k are in the reciprocal axes of the conventional cell.", "The remaining notes are on the crystal's structure and ground state.", "A partly filled 5f shell has several states in r²SCAN, and a calculation can end in one that is up to 0.1 eV per atom above the lowest, with another gap and another ranking of the magnetic orders.", "r²SCAN puts the filled 5f levels of plutonium too high and the empty ones too low, so the real gap may be much wider than r²SCAN's, as it was by 1.5 to 2 eV in our tests of three dioxides.", "r²SCAN+rVV10 can choose the wrong magnetic order, or give one to a crystal that really has none."], "caution": "Some of these results are doubtful; see the notes after them.", "structure": {"cell": {"a": 11.45, "b": 7.21, "c": 10.912, "beta": 114.46}, "sites": [["Tl", "4e", 0, 0.4995, 0.25], ["Pu", "4a", 0, 0, 0], ["Cl", "4e", 0, 0.0307, 0.25], ["Cl", "8f", 0.118, 0.3109, 1.0364], ["Cl", "8f", 0.204, 0.1841, 0.6225]], "relaxed_in": "r²SCAN+rVV10", "starting_structure": "a calculated one from the Alexandria database"}, "values": {"electron_mass_mₑ": 25, "electron_masses_by_direction_mₑ": {"at 2° from c": 11, "along b": 36, "at 2° from the normal to the bc plane": "over 50"}, "electron_density_of_states_mass_mₑ": 12, "effective_density_of_conduction_states_at_300_K_per_cm3": 1e+21, "conduction_bottom_at": "zone-boundary point k = (0.5, 0.5, 0)", "distance_to_the_next_conduction_band_of_its_spin_eV": 0.0, "distance_to_the_conduction_bottom_of_the_other_spin_eV": 1.05, "hole_mass_mₑ": 3.3, "hole_masses_by_direction_mₑ": {"along b": 2.3, "at 7° from [101]": 2.6, "at 4° from [10−1]": 10}, "hole_density_of_states_mass_mₑ": 2.3, "effective_density_of_valence_states_at_300_K_per_cm3": 8.9e+19, "valence_top_at": "zone-boundary point k = (1, 0, 0)", "distance_to_the_next_valence_band_of_its_spin_eV": 0.0, "distance_to_the_valence_top_of_the_other_spin_eV": 0.37}, "ground_state": {"method": "r²SCAN+rVV10", "program": "dft", "energy_above_hull_meV_per_atom": 56, "magnetic_order": "ferromagnetic", "kind_of_order_is_decided_in_this_method": false}, "notes_on_the_results": {"notes": ["Electrons, whose edge lies at the zone-boundary point k = (0.5, 0.5, 0): 11.4 mₑ at 2° from c, 36.3 along b and 350 at 2° from the normal to the bc plane, with a harmonic mean of 25.3. Their density-of-states mass, that of one band with both spins which would hold as many carriers as all their valleys do, is 11.8 mₑ. At the edge's own wavevector, the next band of its spin lies 0.11 eV higher. Among the states within 0.1 eV of the edge, that vertical distance falls to zero. The other spin's edge lies about 1.05 eV higher.", "HSE06 puts the valence top at Γ, so the holes' masses may differ from these.", "The gap of these bands, 0.90 eV, is well under HSE06's, 2.20, so their edges may be other states than the real ones, or have other shapes.", "The remaining notes are on the crystal's structure and ground state.", "The crystal's relaxation moved far from the starting structure.", "The ground state's moments on plutonium are the spins alone, without the orbital moments that spin–orbit coupling brings. The real moments on plutonium, and their order, may be quite different, or they may vanish.", "The magnetic order is undecided, since the lowest states are too close to rank with confidence.", "The gap depends on the order: in r²SCAN+rVV10 and on the same k-points, another state, with opposed spins and no net moment, has a gap that is 0.07 eV wider."], "on_the_method": {"known_error": "We have no test on magnets or on bands as narrow as its electrons' and holes', whose masses depend strongly on the functional, and whose real carriers often hop as small polarons."}}, "run_times": {"this_property": ["r²SCAN+rVV10 single point with band energies, 6 runs (14 atoms, 120 k-points, spin-polarised): from 59 s (bands at 44 k-points) to 3.8 min (bands at 297 k-points) on 16 vCPUs, summing to 17 min.", "BoltzTraP2, band interpolation and Boltzmann transport (14 atoms, 11 bands, 480 irreducible k-points): 6 s on 4 vCPUs (Intel Xeon).", "Together these used 4.4 vCPU-hours."]}}